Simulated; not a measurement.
{"film": "amorphous In–Ga–Zn oxide (In:Ga:Zn = 2:1:1)", "defect": "a doubly ionised oxygen vacancy", "series": "Oxygen vacancies in whole cells of amorphous In–Ga–Zn oxides, from film to film", "method": "Plane-wave PAW DFT in our DFT code, at the one k-point (¼, ¼, ¼) and at the film's own fixed lattice. r²SCAN found the structures, with the middle of a smooth cutoff at 330 eV in the searches and then at 540 eV. HSE06, DD-PBE0 and HISS are single points at those structures, at 510 eV. DD-PBE0 has 1/ε∞ = 0.267 of exact exchange, by the film's calculated ε∞, and HISS is a double range-separated hybrid. An even number of electrons was relaxed without spin, and then tested for a lower magnetic state in r²SCAN, but not in the hybrids. \"HSE06, relaxed\" has each structure converged again in HSE06. The search alone was at the k-point (½, ½, ½). A site is named by the metals about its O in the perfect film. A vacancy's site is the O's place that is left over when all O are matched to those by the least movement. The vacancy was relaxed at every O, and again with each near O halfway into it. Further starts came from a learned potential, which relaxed nine hard shakes at every O, and annealed the 16 lowest sites for 16 ps at up to 900 K. The neutral vacancy was relaxed at every O and about the lowest ionised forms, with metals drawn together, but had no anneal of its own, which may raise the level. A neutral form counts only if it keeps its electrons, though one that gives them to the conduction band may lie lower. A minimum or a hop wasn't kept if its atoms that move over 0.5 Å (16 or more, for a neutral form) form a chain across the cell, and so join their own images. A glass can relax for good when it's disturbed. So at low or limiting minima the defect was undone and the film relaxed, and any gain of over 0.05 eV was added back there, and at each minimum that is nearer to that film than to the first. That test can miss a gain, so a low site may still owe some of its depth to one. It can also find a gain that a form hadn't taken, which puts that form too high. A vacancy's O was put back in its own place and in other holes, 24 of them for the lowest sites. A minimum's chain across the cell was counted from the first film. But once the search had ended, up to two refused minima of charge +2 were tested further, if they lay over 0.05 eV under the lowest and had no chain as counted from a film that had relaxed for good. Each was kept if it stayed that low after more tests for a gain, and also after allowing for its change against plain vacancies in a cell four times as large. A gain that those tests found was also added back at any kept minimum that is nearer to its film than to every earlier one. The table's energies are r²SCAN single points at 540 eV on the search's structures. An O's lowest minimum may also be one that the search for hops came upon, and the low sites were searched hardest. The cell's lowest were relaxed again at 540 eV. A linear fit of ours, of the hybrids' energies to interatomic distances, then picked any further minima of charge +2 that a hybrid might put under the lowest, and up to three of those were converged too. One was passed over if it lay in another relaxed film, or if its own or a neighbour's undoing showed a gain in r²SCAN, or by that fit one of over half its depth in a hybrid. No value is the fit's. A formation energy has the Fermi level at the same method's conduction edge, with the atoms at rest, counts O from ½O₂ and H from ½H₂, and has Kumagai and Oba's correction for a charge's images, as the mean over the cell's converged structures at that charge. The level is the Fermi level at which the lowest forms that were found at the two charges tie, wherever they lie in the cell. It's counted from that edge, so one in the gap is negative. Lengths, charges and harmonic wavenumbers are r²SCAN's. In, Ga and Zn count as bonded to O within 2.65, 2.35 and 2.5 Å, and to H within 2.45, 2.2 and 2.25. A bond to O is broken or made if it passes that by 0.15 Å on both sides.", "film's_making": "The film is modelled by 8 cubic, periodic and stoichiometric cells of 171 atoms, with no surface and no hydrogen of their own. A learned potential cooled each from a melt, at 10 K/ps from 1,900 to 700 K, at no pressure. r²SCAN relaxed the cells to zero pressure, though a cube keeps a shear stress of about 1 GPa, and aged them: it put a vacancy (neutral, and +2) or a proton at each O, or a hydride beside each metal atom, relaxed, undid that and relaxed again, and kept any form that was over 0.04 eV lower with no O–O or metal–metal bond. A wider search can still find lower ones. A sputtered or ALD film isn't made so, and its structure may differ.", "known_errors": "In six cells of different compositions, r²SCAN's search for the ionised vacancy went on with more starts at every O, about 65% more hops and a longer anneal at 1,000 K, which lowered the lowest site in two, by 0.05 and 0.15 eV (2 and 10% of the long-range barrier). None of those cells was of lowered density. A minimum that is nearer to several relaxed films than to the first takes the greatest of their gains, which may be too much. At the search's own sites every method takes r²SCAN's gain, which the lowest has in about a third of the cells. Some of a site's depth in a hybrid may be a gain of the film's that r²SCAN lacks. The remaining tests were of defects at single sites in such films. Forms in five compositions were relaxed again in cells eight times as large, in r²SCAN at the lower cutoff and with no new search. Some bare vacancies then gave their electrons to the band, and fell by 0.4 to 1.5 eV (30% of r²SCAN's gap or more), so the small cell can hold forms that a film wouldn't. They were all three neutral ones whose filled level lay within 0.3 eV of the conduction edge, three of 13 from there to 0.7, and seven of nine at +1 within 0.6, but none of 13 deeper forms. With electrons kept at the defect, 39 levels moved by 0.05 eV (root mean square; 4% of that gap), and 81 formation energies by 0.06, but 20 others, in which more than five atoms move over 0.5 Å, by 0.18 (15%). At the same structures, 16 r²SCAN levels differed in VASP by 0.04 eV, and 40 formation energies by 0.07 (root mean squares; 3 and 5% of the gap). From each method's conduction edge, 29 levels lay on average 0.57 eV higher in r²SCAN than in the RPA with G₀W₀'s edge, and 0.40 higher in HSE06 (19 and 14% of G₀W₀'s gap). DD-PBE0's and HISS's differed from the RPA's by 2 and 5% of it (root mean squares), though their gaps are 17% wider.", "lab_check": "We found no measured thermodynamic level or formation energy of this defect in an amorphous film, so those and their trends with composition are unchecked. In crystalline ZnO, each method makes the vacancy deep, with no stable +1 charge, as is observed. Its filled level's depth there was 32% (1.0 eV) less than its absorption peak's energy in HSE06, which misses our bar of 0.8 eV, and 9 to 11% less in DD-PBE0 and HISS. With no bar set, 53 neutral vacancies' filled levels in amorphous InGaZnO₄ were compared with the mean optical depths of states in two sorts of transistor, which were put down to vacancies only by comparison with DFT. On average HSE06's were 17 and 31% too shallow, DD-PBE0's 36 and 13% too deep, and HISS's within 15%. HSE06's gap of amorphous InGaZnO₄ is 21% under measured ones, and DD-PBE0's and HISS's are 8 to 9% over.", "cell": {"name": "cell 3", "atoms": "In36 Ga18 Zn18 O99", "side_Å": 13.0, "film's_density_g/cm³": 6.1, "defects_per_cm³": "5e+20"}, "table_in_r²SCAN": {"columns": "the O that was taken out and its metals; after a plain relaxation, the O whose place is vacant, the furthest move of an atom in Å and the energy; and the energy of the lowest minimum that was found with the first O's place vacant. Energies are in eV, over the table's lowest.", "rows": ["72 In2GaZn 161 1.4 1.16 1.07", "73 InGa2 73 1.2 2.43 2.42", "74 In2Ga 74 0.9 2.35 1.15", "75 InGaZn 75 0.6 1.23 0.88", "76 GaZn3 76 1.3 1.66 1.64", "77 In2Ga 77 1.1 2.36 2.36", "78 Ga3 78 0.9 1.42 1.42", "79 InZn2 79 0.6 1.52 1.33", "80 In2Ga 91 1.7 1.31 2.54", "81 In3Ga 81 1.3 1.43 0.49", "82 In2Zn 82 1.3 1.02 1.02", "83 In2Ga2 83 0.6 1.62 1.30", "84 In2GaZn 148 2.3 1.41 1.45", "85 In4 85 1.1 1.13 0.94", "86 In3Zn 86 0.9 1.45 1.45", "87 In2GaZn 87 0.8 2.35 2.32", "88 In2GaZn 88 0.9 1.59 1.36", "89 InZn3 89 1.1 2.16 2.16", "90 InZn3 90 1.1 1.79 1.79", "91 InGa2 91 1.0 1.28 0.28", "92 In3Zn 92 0.6 1.84 1.54", "93 In2Ga2 138 2.3 0.97 none", "94 In3Ga 137 2.2 1.16 none", "95 InGaZn 95 0.5 2.41 2.06", "96 In2GaZn 96 1.0 1.44 1.44", "97 In3 97 0.9 1.99 1.99", "98 In2Zn2 98 0.8 1.40 1.40", "99 InGa2 99 1.5 1.94 1.94", "100 In4 100 1.0 1.41 1.41", "101 InGaZn 106 1.6 1.31 none", "102 InGa2Zn 102 1.1 1.06 1.06", "103 In3 103 0.4 1.38 1.06", "104 In2Ga2 104 1.2 2.69 2.69", "105 In2Ga 105 0.8 0.88 0.88", "106 In3 106 0.6 1.29 1.24", "107 InGaZn 107 1.0 1.54 1.22", "108 InGaZn 108 0.8 1.27 1.17", "109 In2Zn 109 0.5 2.02 1.84", "110 In2Ga 81 1.6 0.49 0.71", "111 In3Ga 111 0.4 1.06 0.62", "112 In4 112 0.6 0.58 0.51", "113 InGa2Zn 113 0.8 2.14 2.14", "114 In2Ga 114 1.1 1.68 1.68", "115 In3Zn 115 0.8 1.55 1.49", "116 In3Ga 116 0.5 1.34 0.94", "117 InGa2 117 0.9 1.22 1.09", "118 InGa2 118 0.5 1.36 0.93", "119 In4 119 0.8 1.33 1.33", "120 InGaZn2 120 1.6 0.62 0.00", "121 In2Ga 112 2.8 0.58 1.65", "122 In2GaZn 122 1.1 1.85 1.28", "123 In3Zn 123 1.0 1.88 1.88", "124 In4 124 0.8 2.09 1.62", "125 In2GaZn 125 0.5 1.72 1.71", "126 In2Ga 126 1.0 1.39 0.57", "127 In4 127 0.8 1.04 0.97", "128 InGaZn2 128 0.9 1.22 1.22", "129 Ga2Zn2 129 1.3 2.61 2.58", "130 In2Ga 105 2.2 0.95 none", "131 In2Zn2 131 1.2 0.81 0.73", "132 InGaZn2 165 3.3 1.08 1.82", "133 In2GaZn 133 0.9 0.95 0.53", "134 In3Ga 134 0.8 1.52 1.52", "135 InGaZn2 135 0.9 0.88 0.74", "136 InGaZn 137 1.6 1.00 0.98", "137 In3Ga 136 1.7 1.28 1.00", "138 InGa2Zn 138 0.5 0.97 0.38", "139 In3 139 1.0 1.80 1.62", "140 GaZn2 140 1.0 1.86 1.23", "141 In3Ga 141 1.0 0.91 0.76", "142 GaZn2 142 0.8 2.13 1.43", "143 In2GaZn 143 0.6 0.95 0.63", "144 GaZn3 144 0.9 1.70 1.68", "145 In4 141 1.7 0.91 1.16", "146 InGaZn 102 2.2 1.06 1.45", "147 In2GaZn 147 0.8 2.10 2.10", "148 In4 169 2.2 0.89 0.89", "149 InGaZn 149 0.6 1.84 1.69", "150 In3Zn 150 0.9 1.62 1.62", "151 In4 151 0.5 1.17 1.03", "152 InGaZn 152 0.7 2.03 1.68", "153 In3Zn 153 1.0 0.87 0.70", "154 In2Zn2 154 1.6 2.05 2.05", "155 In3Zn 155 1.1 0.91 0.72", "156 InGaZn2 156 1.1 2.21 1.66", "157 In3 157 1.1 1.02 1.02", "158 In3 158 0.5 2.13 2.13", "159 In2Ga 159 0.9 1.48 1.48", "160 In2GaZn 160 1.0 1.44 1.42", "161 InGaZn 161 0.7 0.95 0.95", "162 InGaZn 162 1.3 0.62 0.60", "163 InGaZn 163 1.6 0.52 0.41", "164 InGa2 164 1.3 2.02 2.02", "165 In2Zn 165 1.3 1.08 0.67", "166 In3 166 0.5 0.89 0.87", "167 In3 167 0.9 1.24 1.18", "168 In2Ga 168 0.9 2.40 2.39", "169 In3 169 1.0 0.92 0.48", "170 In3Zn 153 1.8 0.70 0.78"], "after_a_plain_relaxation": {"mean_eV": 1.44, "standard_deviation_eV": 0.52, "mean_by_metals_eV": {"In4": "1.17 at 9 sites", "InGaZn2": "1.20 at 5 sites", "In3Ga": "1.24 at 7 sites", "InGaZn": "1.32 at 12 sites", "In3Zn": "1.35 at 8 sites", "In2Zn": "1.37 at 3 sites", "InGa2Zn": "1.39 at 3 sites", "In3": "1.41 at 9 sites", "In2Zn2": "1.42 at 3 sites", "In2Ga": "1.44 at 11 sites", "In2GaZn": "1.54 at 11 sites", "InGa2": "1.71 at 6 sites", "In2Ga2": "1.76 at 3 sites"}}}, "cell's_gap_eV": {"r²SCAN": 1.32, "HSE06": 2.39, "DD-PBE0": 3.25, "HISS": 3.36, "HSE06, relaxed": 2.46}, "lowest_at_charge_+2": [{"site": "O 120 (InGaZn2)", "its_metals_in_the_perfect_film_(and_how_many_O_each_has)": "Ga at 1.88 Å (4 O), Zn at 2.04 Å (5 O), Zn at 2.05 Å (4 O), In at 2.40 Å (6 O)", "film's_change": {"furthest_move": "Ga by 1.92 Å", "move_over_0.5_Å": "1 Ga, 4 Zn, 4 In and 7 O", "bonds_broken": "5 In–O, 1 Ga–O and 3 Zn–O", "bonds_made": "5 In–O, 1 Ga–O and 1 Zn–O"}, "atoms_within_3.5_Å_xyz": "Zn 1.34 1.89 0.95; Zn -2.57 0.08 0.44; O 2.63 0.54 0.54; O 0.84 -1.20 2.34; In 2.15 -1.57 0.75; O 0.70 -2.77 -0.20; O -2.39 1.97 0.07; O -0.03 2.35 2.08; O -2.15 -0.50 2.24; O -1.82 0.61 -2.54; O -2.83 -1.41 -0.73; O 1.42 1.22 -2.70; Ga -0.91 -1.77 2.62", "formation_energy_eV": {"r²SCAN": 1.62, "HSE06": 1.74, "DD-PBE0": 2.49, "HISS": 2.65, "HSE06, relaxed": 1.87}}, {"site": "O 91 (InGa2)", "its_metals_in_the_perfect_film_(and_how_many_O_each_has)": "Ga at 1.82 Å (4 O), Ga at 2.00 Å (5 O), In at 2.11 Å (6 O)", "film's_change": {"furthest_move": "Zn by 1.53 Å", "move_over_0.5_Å": "4 Zn, 9 O, 1 In and 1 Ga", "bonds_broken": "3 In–O, 1 Ga–O and 4 Zn–O", "bonds_made": "3 In–O, 2 Ga–O and 4 Zn–O"}, "atoms_within_3.5_Å_xyz": "Ga -0.45 -1.58 0.31; O 1.24 -0.92 0.84; O -1.97 -0.48 0.78; Ga 1.80 0.86 0.94; O 0.38 2.01 0.95; In -1.62 1.63 0.10; O -1.28 -1.99 -1.28; O 2.41 1.04 -0.87; O 1.48 -2.23 -1.44; Zn 2.76 -0.92 -1.03; O -0.54 2.76 -1.37; O -2.62 0.60 -1.62; In 0.01 -1.59 -2.92; O -0.33 -3.02 1.40; O -0.05 0.42 -3.34", "formation_energy_eV": {"r²SCAN": 1.9, "HSE06": 1.88, "DD-PBE0": 2.6, "HISS": 2.57, "HSE06, relaxed": 2.0}}], "lowest_at_charge_0,_from_219_starts": [{"site": "O 89 (InZn3)", "trapped_electrons": {"of_the_highest_filled_level": "In with 4 O has 23% (and gains 0.76 e), Zn with 3 O has 18% (and gains 0.36 e)", "closest_of_those_metals": "In–Zn at 2.63 Å, against 3.47 in the perfect film"}, "film's_change": {"furthest_move": "O by 1.12 Å", "move_over_0.5_Å": "3 O and 2 Zn", "bonds_broken": "1 Zn–O", "bonds_made": "2 Zn–O"}, "atoms_within_3.5_Å_xyz": "Zn -0.33 -1.13 1.10; In -1.36 -0.36 -1.20; O 0.54 0.50 2.07; Zn 0.86 2.20 0.80; Zn 2.01 -1.44 -0.53; O 2.70 0.14 0.32; O 0.88 -2.76 0.54; O -1.10 1.53 -2.37; Zn -2.51 1.83 0.82; O -0.93 3.08 0.44; O 1.46 2.75 -0.98; O -0.88 -1.16 -3.10; O -3.23 0.93 -0.68; O -1.30 -2.02 2.48; O -2.11 1.17 2.53", "formation_energy_eV": {"r²SCAN": 2.63, "HSE06": 2.4, "DD-PBE0": 2.42, "HISS": 2.65, "HSE06, relaxed": 2.42}}, {"site": "O 103 (In3)", "trapped_electrons": {"of_the_highest_filled_level": "In with 3 O has 24% (and gains 0.77 e), In with 5 O has 8% (and gains 0.25 e)", "closest_of_those_metals": "In–In at 2.95 Å, against 3.52 in the perfect film"}, "film's_change": {"furthest_move": "O by 0.83 Å", "move_over_0.5_Å": "2 O, 2 In and 1 Zn", "bonds_broken": "4 In–O and 1 Zn–O", "bonds_made": "2 In–O and 2 Zn–O"}, "atoms_within_3.5_Å_xyz": "In 0.78 0.67 0.85; In 0.76 -1.55 -1.10; In -2.06 -0.03 -0.81; O -0.61 -0.47 -2.37; O 0.23 -2.53 1.06; O 1.85 0.97 -1.93; O 2.43 -0.64 1.56; O -2.30 -1.83 0.41; O -2.69 0.90 0.99; O -0.03 1.84 2.44; O 1.59 2.64 0.41", "formation_energy_eV": {"r²SCAN": 2.86, "HSE06": 2.57, "DD-PBE0": 2.6, "HISS": 2.91, "HSE06, relaxed": 2.6}}], "level_(+2/0)_from_the_conduction_edge_eV": {"r²SCAN": 0.5, "HSE06": 0.33, "DD-PBE0": -0.03, "HISS": 0.04, "HSE06, relaxed": 0.27}, "methods_agree_on_its_sign": false, "notes": ["The defect was undone at 23 minima of charge +2, and the film gained under 0.05 eV at each."], "run_times": ["rough r²SCAN relaxations of a search, in our DFT code, 124 runs (170 atoms): 62 to 1,616 s each on 4 vCPUs (AMD EPYC, Intel Xeon).", "relaxations with a learned potential, and not DFT, 2 runs (170 atoms): 90 to 101 s each on one shared H100.", "anneals by molecular dynamics, and relaxations with a learned potential, and not DFT, 2 runs (170 atoms): 153 to 225 s each on one shared H100.", "r²SCAN single points at the search's sites, with the search for lower states, in our DFT code, 7 runs (170 atoms): 2,960 to 7,153 s each on 8 vCPUs (AMD EPYC, Intel Xeon).", "r²SCAN relaxation and single point, in our DFT code, 5 runs (170 to 171 atoms): 244 to 638 s each on 8 vCPUs (AMD EPYC, Intel Xeon).", "single points in HSE06, DD-PBE0, HISS, with the search for lower states, in our DFT code, 9 runs (170 atoms): 39 to 93 s each on one H100.", "HSE06 relaxation and single point, in our DFT code, 4 runs (170 atoms): 24 to 32 s each on one H100.", "single points in HSE06, DD-PBE0, HISS, with the search for lower states, in our DFT code (171 atoms): 40 s on one H200.", "HSE06 relaxation and single point, in our DFT code (171 atoms): 24 s on one H200.", "rough r²SCAN relaxations of a search, in our DFT code (171 atoms): 52 s on 8 vCPUs (AMD EPYC).", "single points in r²SCAN, HSE06, DD-PBE0, HISS, with the search for lower states, in our DFT code (171 atoms): 134 s on one H200.", "single points in HSE06, with the search for lower states, in our DFT code (171 atoms): 36 s on one H200.", "the whole cell's rough r²SCAN force constants, by finite differences, in our DFT code, 8 runs (170 atoms): 7,282 to 17,069 s each on 4 vCPUs (AMD EPYC, Intel Xeon).", "single points in HSE06, DD-PBE0, HISS, with the search for lower states, in our DFT code, 3 runs (170 atoms): 680 to 775 s each on 16 vCPUs (AMD EPYC).", "r²SCAN saddle search and single point, in our DFT code, 8 runs (170 atoms): 207 to 548 s each on 8 vCPUs (AMD EPYC, Intel Xeon).", "HSE06 saddle search and single point, in our DFT code, 5 runs (170 atoms): 757 to 2,576 s each on 16 vCPUs (AMD EPYC, Intel Xeon).", "HSE06 saddle search and single point, in our DFT code, 3 runs (170 atoms): 34 to 42 s each on one H100.", "the whole cell's rough r²SCAN force constants, by finite differences, in our DFT code, 2 runs (170 atoms): 149 to 157 s each on one H100.", "the molecule O₂ in each method, in our DFT code (2 atoms): 291 s on 8 vCPUs (AMD EPYC)."]}